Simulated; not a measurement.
{"formula": "Y2GeO5", "space_group": "P2_1/c", "property": "large polarons", "method": {"name": "r²SCAN, by Fröhlich's model and Feynman's solution of it, from the band masses, the Born charges and the vibrations at Γ", "program": "dft", "known_error": "In our tests on six simple semiconductors and halides, the electrons' coupling lay within 20% of the value that follows from measurements in five (listed by Devreese, arXiv:cond-mat/0004497) and was half of it in CuCl (whose measured phonon we took from memory), and holes, edges of d or f bands and compounds of Pb, Bi or Po weren't tested."}, "notes": ["Masses are in electron masses, at the polar phonons' energy from each band edge, and α is the Fröhlich coupling. The model leaves out short-range forces, which can trap a carrier whatever its α.", "Here k is in the reciprocal vectors of the cell that is given.", "The remaining notes are on the crystal's structure and ground state.", "The gap in r²SCAN is typically 20 to 30% too narrow, by our tests."], "values": {"electron_frohlich_coupling": 2.02, "electron_polaron_binding_meV": 137, "electron_polaron_mass_m_e": 0.74, "hole_frohlich_coupling": 6.58, "hole_polaron_binding_meV": null, "hole_polaron_mass_m_e": null, "mean_longitudinal_polar_phonon_meV": 66}, "structure": {"cell": {"a": 9.33, "b": 6.914, "c": 6.77, "beta": 99.67}, "sites": [["Y", "4e", 0.0303, 0.1193, 0.2299], ["Y", "4e", 0.3496, 0.142, 0.9911], ["Ge", "4e", 0.2993, 0.6009, 0.9911], ["O", "4e", 0.105, 0.1206, 0.918], ["O", "4e", 0.1092, 0.6462, 0.9743], ["O", "4e", 0.2817, 0.0673, 0.2877], ["O", "4e", 0.3617, 0.0717, 0.6724], ["O", "4e", 0.4017, 0.691, 0.4921]], "relaxed_in": "r²SCAN", "starting_structure": "a calculated one from the Alexandria database"}, "ground_state": {"method": "r²SCAN", "program": "dft", "energy_above_hull_meV_per_atom": 0, "magnetic_order": "none"}, "notes_on_the_results": {"notes": ["ε∞ is 3.59 and ε₀ is 11.9, and 1/ε∞ − 1/ε₀, as a mean over directions, is 0.194. The longitudinal polar modes that screen most lie between 36 and 104 meV.", "Electrons, at Γ: the conductivity mass is 0.50, and α uses ⟨√m⟩² = 0.50. Summed over the polar modes, α is 2.02, and with a mean phonon of 66 meV the length √(ħ/2mω) is 10.7 Å. The polaron is bound by 137 meV, and its mass is 0.74.", "Holes, at a point near k = (0.11, 0.42, −0.02): the conductivity mass is 3.5, and α uses ⟨√m⟩² = 5.4, over 2 bands. Summed over the polar modes, α is 6.58, and with a mean phonon of 66 meV the length √(ħ/2mω) is 3.3 Å. The polaron is bound by 496 meV, and its mass is 440. With the band's anisotropy, the coupling is taken to add to the polaron's mass as α = 10.19 would in a round band. The bands' mixing, which is left out, would make the polaron heavier. By direction and band, the masses run from about 1.5 to 51 or more, so one mass stands for them only roughly. The polaron's binding and mass count as no value, since so strongly coupled a carrier may well trap itself and hop, which a large polaron's model doesn't describe. At Γ the valence bands are within 0.03 eV of this edge, which a parabola with that conductivity mass wouldn't be, so the holes' values are rough."]}, "run_times": {"this_property": ["r²SCAN DFPT Γ-point phonons, permittivity and Born charges with their ground state (32 atoms, 24 k-points, further k-points of its own for the field's response): 94 s on 16 vCPUs (AMD EPYC).", "r²SCAN single point with band energies, 2 runs (32 atoms, 24 k-points): 28 s (bands at 105 k-points) and 66 s (bands at 393 k-points) on 16 vCPUs (AMD EPYC).", "r²SCAN single point with band energies (32 atoms, 24 k-points, bands at 1 k-point): 16 s on 4 vCPUs (AMD EPYC).", "Together these used 51 vCPU-minutes."]}}